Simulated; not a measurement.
{"formula": "ZrCr5P3", "space_group": "P2_1/m", "property": "surface energy and work function", "of": {"face": "(1 0 -1)", "termination": "Zr, with 2 Cr at 0.24 Å beneath it as cut"}, "method": {"name": "r²SCAN on a slab", "program": "dft", "known_error": "In our r²SCAN tests on four faces of Fe and Ni, work functions were 0.25 to 1.0 eV too low, and Fe's mean surface energy matched measurement; other magnets' are untested."}, "notes": ["The slab was started in the crystal's magnetic order, and no other was tried at the face.", "The surface stress is rough: in our test on one face of a metal, it went from 0.8 to 1.9 N/m with the mesh and the thickness.", "The moments are sizes, for each element's outermost atoms, however deep those lie. Each is within a sphere whose radius is about 0.4 of its atom's shortest bond, so a change in that bond at the face changes the value by that alone.", "The cut breaks 25.5 Zr–Cr (3.06 to 3.16 Å), 10.2 Cr–Cr (2.47 to 2.64 Å), 10.2 Cr–P (2.36 to 2.42 Å) and 10.2 Zr–P (2.77 Å) bonds per nm², for the two new faces together.", "The slab is bare and stoichiometric. A learned potential (PET-OMat) chose its cut and starting positions, from which r²SCAN relaxed it. A reconstruction may have been missed, and no other thickness was tried.", "The remaining notes are on the crystal's structure and ground state.", "r²SCAN puts the magnetic metals Cr, Fe and Co too low in energy beside many of their compounds, so one that has been made can seem unstable, most of all where that element is among its competing phases.", "r²SCAN can give a metal moments that are too large, or that the real one lacks, and can choose the wrong order.", "r²SCAN's large moments on Cr made several metals' volumes over 5% too large in our tests."], "values": {"surface_energy_J_per_m2": 1.73, "work_function_eV": 3.35, "tensile_surface_stress_averaged_over_directions_N_per_m": -0.6, "outer_atoms_move_out_from_slab_middle_A": {"Zr": -0.4}, "moment_within_spheres_of_topmost_atoms_μB": {"Cr": 3.17}, "their_moment_within_spheres_in_the_crystal_μB": {"Cr": {"least": 1.8, "greatest": 2.17}}}, "structure": {"cell": {"a": 7.07, "b": 3.633, "c": 9.468, "beta": 99.87}, "sites": [["Zr", "2e", 0.1941, 0.25, 0.2789], ["Cr", "2e", 0.088, 0.25, 0.5928], ["Cr", "2e", 0.3723, 0.25, 0.0057], ["Cr", "2e", 0.4598, 0.25, 0.5778], ["Cr", "2e", 0.6828, 0.25, 0.2258], ["Cr", "2e", 0.8633, 0.25, 0.9932], ["P", "2e", 0.087, 0.25, 0.8344], ["P", "2e", 0.5699, 0.25, 0.8275], ["P", "2e", 0.7632, 0.25, 0.492]], "relaxed_in": "r²SCAN", "starting_structure": "a measured one from the Crystallography Open Database", "slab": {"atoms": 72, "thickness_A": 12.2, "surface_cell": {"a": 3.63, "b": 21.6, "gamma": 90.0}}}, "ground_state": {"method": "r²SCAN", "program": "dft", "energy_above_hull_meV_per_atom": 6, "magnetic_order": "antiferromagnetic"}, "run_times": {"this_property": ["The learned potential PET-OMat, first guess at the structure, which DFT may not use (36 atoms): 9 s on 4 vCPUs (AMD EPYC).", "The learned potential PET-OMat, screening and relaxations of candidate slabs, 4 runs: from 60 s (at most 96 atoms, 1 face) to 3.2 min (at most 96 atoms, 5 faces) on 16 vCPUs, summing to 6.8 min.", "r²SCAN relaxation in a fixed cell, 3 runs (spin-polarised, cell with vacuum, 8 steps): from 3.5 min (36 atoms, 40 k-points) to 7.0 min (72 atoms, 30 k-points) on 16 vCPUs (AMD EPYC), summing to 15 min.", "r²SCAN single point, 6 runs (spin-polarised): from 1.8 min (36 atoms, 450 k-points) to 3.5 min (72 atoms, 60 k-points, cell with vacuum) on 16 vCPUs (AMD EPYC), summing to 16 min.", "Together these used 10 vCPU-hours.", "These runs were for 3 cuts of its faces together."]}}